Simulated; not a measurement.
{"formula": "ThZr2F12", "space_group": "C2/m", "property": "large polarons", "method": {"name": "r²SCAN, by Fröhlich's model and Feynman's solution of it, from the band masses, the Born charges and the vibrations at Γ", "program": "dft", "known_error": "In our tests on six simple semiconductors and halides, the electrons' coupling lay within 20% of the value that follows from measurements in five (listed by Devreese, arXiv:cond-mat/0004497) and was half of it in CuCl (whose measured phonon we took from memory), and holes, edges of d or f bands and compounds of Pb, Bi or Po weren't tested."}, "notes": ["Spin–orbit coupling is left out. Where an edge is made of the levels of Th, other than s levels, it can change that carrier's mass severalfold, and the other values change with the mass.", "Masses are in electron masses, at the polar phonons' energy from each band edge, and α is the Fröhlich coupling. The model leaves out short-range forces, which can trap a carrier whatever its α.", "Here k is in the reciprocal vectors of the cell that is given.", "The remaining notes are on the crystal's structure and ground state.", "The gap of a halide in r²SCAN is typically 25 to 35% too narrow, by our tests."], "structure": {"cell": {"a": 12.583, "b": 10.548, "c": 7.878, "beta": 127.99}, "sites": [["Th", "4g", 0, 0.2216, 0], ["Zr", "4i", 0.189, 0, 0.5706], ["Zr", "4i", 0.3514, 0, 0.2266], ["F", "2a", 0, 0, 0], ["F", "2c", 0, 0, 0.5], ["F", "4h", 0, 0.3882, 0.5], ["F", "4i", 0.2226, 0, 0.8606], ["F", "4i", 0.2881, 0, 0.4286], ["F", "8j", 0.0668, 0.3734, 0.8659], ["F", "8j", 0.08, 0.139, 0.3365], ["F", "8j", 0.1834, 0.3515, 0.2802], ["F", "8j", 0.212, 0.1441, 0.1123]], "relaxed_in": "r²SCAN", "starting_structure": "a measured one from the Crystallography Open Database"}, "values": {"electron_frohlich_coupling": 8.07, "electron_polaron_binding_meV": null, "electron_polaron_mass_m_e": null, "hole_frohlich_coupling": null, "hole_polaron_binding_meV": null, "hole_polaron_mass_m_e": null, "mean_longitudinal_polar_phonon_meV": 59}, "ground_state": {"method": "r²SCAN", "program": "dft", "energy_above_hull_meV_per_atom": 1, "magnetic_order": "none"}, "notes_on_the_results": {"notes": ["ε∞ is 2.57 and ε₀ is 11.1, and 1/ε∞ − 1/ε₀, as a mean over directions, is 0.299. The longitudinal polar modes that screen most lie between 30 and 78 meV.", "Electrons, at Γ: the conductivity mass is 3.0, and α uses ⟨√m⟩² = 3.0. Summed over the polar modes, α is 8.07, and with a mean phonon of 59 meV the length √(ħ/2mω) is 4.6 Å. The polaron is bound by 583 meV, and its mass is 100. The polaron's binding and mass count as no value, since so strongly coupled a carrier may well trap itself and hop, which a large polaron's model doesn't describe.", "Holes, at the zone-boundary point k = (0, 1, 0): their bands are flat in some direction, so they have no mass, and the model doesn't apply."]}, "run_times": {"this_property": ["r²SCAN DFPT Γ-point phonons, permittivity and Born charges with their ground state (30 atoms, 3×3×3 k-mesh, further k-points of its own for the field's response): 99 s on 16 vCPUs (Intel Xeon).", "r²SCAN single point with band energies, 2 runs (30 atoms, 3×3×3 k-mesh, bands at 105 k-points): 24 to 51 s each on 16 vCPUs.", "Together these used 46 vCPU-minutes."]}}